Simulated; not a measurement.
{"formula": "ZnGaF5", "space_group": "Immm", "property": "relaxed structure and formation energy", "method": {"name": "r²SCAN", "program": "dft", "known_error": "On oxides and halides in our tests, it missed measured formation enthalpies by 0.07 eV per atom and volumes by 1% on average. Its competing phases and elements may have used any of our builds. Put on one zero, their energies agreed within 0.13 meV per atom in nine of ten, but about one magnetic run in fifty ended in another state."}, "notes": ["A learned potential took the relaxation's first steps, and DFT finished it. No distortion of lower symmetry was looked for, except any that an order of spins or orbitals brings, so the crystal may be unstable against one.", "The hull is built from a list of measured and predicted phases of these elements, in the same method. Most of those were relaxed by a learned potential and then loosely by DFT, which in a few left the potential's cell as it was.", "A label such as F1 counts that element's sites, in the structure's order.", "The formation energy is relative to hcp Zn, α-Ga and F₂ molecules.", "Our list of phases has no other structure of this formula, so none was compared.", "The gap of a halide in r²SCAN is typically 25 to 35% too narrow, by our tests."], "values": {"formation_energy_eV_per_atom": -2.709, "energy_above_hull_meV_per_atom": 60, "cohesive_energy_eV_per_atom": 3.95, "band_gap_eV": 4.86, "gap_is_direct": false, "least_direct_gap_eV": 5.14, "density_g_per_cm3": 4.4, "volume_Å3_per_atom": 12.41, "magnetic_order": "none", "dimensions_of_bonding": 3, "is_polar": false, "nearest_neighbours_Å": {"Ga–F": 1.85, "Zn–F": 1.88}, "neighbours": {"Zn": "6 F (2 at 1.88 and 4 at 2.23 Å, the nearest two 180° apart)", "Ga": "6 F (2 at 1.85 and 4 at 1.88 Å) [GaF₆ octahedron]", "F1": "2 Ga at 1.85 Å (180° apart)", "F2": "1 Ga at 1.88 Å and 2 Zn at 2.23 Å", "F3": "1 Zn at 1.88 Å and 1 Ga at 1.88 Å (Zn–F–Ga 180°)"}, "shortest_distances_of_other_pairs_Å": {"Zn–Ga": 3.63, "Zn–Zn": 3.69, "Ga–Ga": 3.69}, "lowest_mixture_of_other_formulas": [{"formula": "GaF3", "space_group": "R-3c", "share_of_atoms": 0.571, "formation_energy_eV_per_atom": -2.903, "structure_is_from": "the Materials Project"}, {"formula": "ZnF2", "space_group": "P4_2/mnm", "share_of_atoms": 0.429, "formation_energy_eV_per_atom": -2.591, "structure_is_from": "the Materials Project"}], "energy_above_that_mixture_meV_per_atom": 60}, "structure": {"cell": {"a": 3.691, "b": 6.256, "c": 7.526}, "sites": [["Zn", "2a", 0, 0, 0], ["Ga", "2c", 0.5, 0.5, 0], ["F", "2d", 0.5, 0, 0.5], ["F", "4h", 0, 0.3013, 0.5], ["F", "4i", 0, 0, 0.2497]], "relaxed_in": "r²SCAN", "before_relaxation": {"source": "a calculated one from the Alexandria database", "space_group": "Immm", "cell": {"a": 3.751, "b": 6.385, "c": 7.634}, "sites": [["Zn", "2a", 0, 0, 0], ["Ga", "2c", 0.5, 0.5, 0], ["F", "2d", 0.5, 0, 0.5], ["F", "4h", 0, 0.3003, 0.5], ["F", "4i", 0, 0, 0.2495]]}}, "notes_on_the_results": {"notes": ["Through its 6 F, Zn shares edges with 2 Zn, and corners with 6 Ga. Through its 6 F, Ga shares corners with 6 Zn and 2 Ga (Ga–F–Ga 180°).", "No moments survive from a start with parallel spins.", "The band gap is indirect, from the zone-boundary point k = (0.5, 0.5, 0) to Γ. The least direct gap lies at Γ. Here k is in the reciprocal axes of the conventional cell."]}, "run_times": {"relaxation_and_ground_state": ["The learned potential PET-MAD, first guess at the structure, which DFT may not use (7 atoms): 14 s on 4 vCPUs (AMD EPYC).", "r²SCAN single point, 2 runs (7 atoms): 7 s (96 k-points, spin-polarised) and 10 s (500 k-points) on 4 vCPUs (AMD EPYC).", "r²SCAN relaxation (7 atoms, 96 k-points, 5 steps): 8 s on 4 vCPUs (AMD EPYC).", "r²SCAN single point with band energies, 2 runs (7 atoms, 96 k-points): 7 s (bands at 9 k-points) and 13 s (bands at 123 k-points) on 4 vCPUs (AMD EPYC).", "Together these used 3.9 vCPU-minutes."]}}